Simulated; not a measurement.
{"title": "On InF₃(01-12), one In atom takes 3 acac in exchange for the surface's halide", "sort": "ligand exchange", "process": "A model of a step in thermal atomic layer etching. Materials and reagents are varied systematically, so this pair needn't be a known or workable etch.", "surface": "InF₃(01-12). The reacting atom is one of the top In atoms, chosen for its low coordination. It starts with 6 F as neighbours, of which no F is terminal.", "notation": "Each energy is that of its equation's right side less the left, so it's negative where energy is released. What isn't in square brackets is a gas. acac is acetylacetonate.", "series": [{"series": "On fluorides and fluorinated surfaces, a metal atom takes 3 acac in exchange for the surface's halide", "what_changes": "the surface", "here": "InF₃(01-12)"}, {"series": "On InF₃(01-12), one In atom takes 3 of an anionic ligand in exchange for the surface's halide", "what_changes": "the ligand", "here": "acac"}, {"series": "On InF₃(01-12), one In atom takes one acac after another", "what_changes": "their number", "here": 3}, {"series": "On fluorides and fluorinated surfaces, a metal atom takes as many acac as its valence", "what_changes": "the surface", "here": "InF₃(01-12)"}], "method": {"slab": "The slab was cut from the crystal, at r²SCAN+rVV10's lattice, as a stoichiometric and nonpolar one whose ending the learned potential PET-MAD chose. Both its sides were relaxed in r²SCAN+rVV10 before its lowest atoms were held. As it relaxed, the face rebuilt itself, so that its top octahedra share edges in pairs, and none has a terminal F. For this record DFT relaxed all but the 24 held atoms of the slab's 96 (In₂₄F₇₂), in a periodic cell of 11.46 by 11.74 Å at 61° (1.17 nm²) that is 30 Å high.", "dft": "Plane-wave PAW DFT in our DFT code, with a cutoff of 570 eV (around which the plane waves fade out), the Γ point alone, Gaussian smearing of 0.02 eV and a dipole correction. Each gas is one molecule in a box, at the same cutoff. Structures were converged on r²SCAN+rVV10's own forces, to 0.03 eV/Å unless a doubt says otherwise, by our optimiser, in which a learned potential only chooses the next point. Each energy is then a single point with a search for lower electronic states, magnetic ones included. The values in HSE06-D3(BJ), rev-vdW-DF2, RPBE and ωB97M-V are such single points on r²SCAN+rVV10's structures, and not those methods' own minima or saddles. RPBE has no dispersion term, so can put a state that dispersion binds, as it does a large adsorbed molecule, far too high.", "search": "Each changed surface was searched with the potential PET-MAD-S 1.6, learned from r²SCAN without spin, with D3(BJ) added, in 432 to 672 relaxations from random starts, short hot dynamics, ligands placed anew and hops of anions. Only forms in which every ligand is whole and bonded to the reacting atom, and no other metal atom has moved by over 1.6 Å, were counted. Those counts include a deeper search, from new starts and with more moves of anions, for the surface with 2 acac on its In atom and 2 F fewer, the surface with 3 acac on its In atom and 3 F fewer and the surface without its In atom and 3 F. For the surface with 3 acac on its In atom and 3 F fewer, DFT also relaxed a form that was found from another start. The vacancy was also searched without the limit on moves, which found nothing over 0.1 eV below the given form. More starts were then made from these states' forms and their relatives' (with other ligands, or more or fewer, on this slab or a like one), and most were first relaxed and ranked with a second learned potential. Such a start led DFT to the given form of [the surface with 3 acac on its In atom and 3 F fewer] and [the surface without its In atom and 3 F]. This record's counts and times leave out that ranking, and the starts that weren't kept. Molecules' shapes and spins were searched with the learned potential OrbMol-v2. DFT relaxed the lowest one or few of each, and its own lowest is given. A lower form may exist.", "crystal": "The bulk crystal is InF₃ in the space group R-3c, relaxed in r²SCAN+rVV10, with a 5×5×5 mesh of k-points."}, "known_errors": ["This sort missed our check against the temperatures at which chlorosilanes and TiCl₄ begin to etch fluoride powders, which tests only an order. Over 17 cases, the energy of an atom's whole removal from one flat face in r²SCAN+rVV10 put 28 of 38 like pairs (74%) in the measured order, where the mark was 75% and chance gives 50%. Those cases rest on seven slabs, and no other ligand or sort of surface was tested.", "A search with twice the effort and another seed led DFT to a form of one of the changed surfaces over 0.1 eV lower in 11 of 46 repeated cases (by up to 1.33 eV). Those repeats were made without any deeper search. On halides, slabs with 1.5 to 2.1 times the atoms changed 12 cases' energies by 0.076 eV on average (2.1% of their mean size), and by at most 0.22. VASP, on the same structures and where it found the same total moments, changed 26 cases' energies by 0.035 eV on average (1.3% of their mean size), and by at most 0.18. A finer k-mesh changed 24 cases' energies by 0.007 eV on average (0.2% of their mean size), and by at most 0.08.", "With two or more ligands on the atom, one search alone can miss a far lower form. ", "Molecules and crystals passed our check of the changes between like cases, against measured or tabulated enthalpies, which include the vibrations that these energies lack. r²SCAN+rVV10's mean errors, with their shares of the enthalpies' mean size, were 0.17 eV (5%) for 19 sublimations of halides, 0.10 eV (9%) for 13 gaseous dimers and adducts, 0.31 eV (33%) for 9 gas reactions that each exchange two to four F for Cl (half of it from InF₃ alone) and 0.33 eV (35%) for 4 reactions that form gaseous acetylacetonates. In the first two groups its values mostly lie above the enthalpies. On r²SCAN+rVV10's structures the four shares were 4, 8, 50 and 52% in HSE06-D3(BJ); 11, 10, 39 and 46% in rev-vdW-DF2; 43, 42, 41 and 53% in RPBE; 4, 5, 35 and 24% in ωB97M-V.", "Energies are electronic ones, extrapolated to no smearing, with no zero-point, thermal or entropy terms and no spin–orbit coupling. They hold for this slab and coverage, and the slab's size wasn't varied for this case.", "These are differences between minima. No barrier was calculated, nor any decomposition of the ligands, and each gas is the one written molecule, though some would condense or form larger ones."], "doubts": ["Some of these results are doubtful; see the notes after them."], "values": [{"quantity": "energy to take up the last ligand from its acid", "definition": "[the surface with 2 acac on its In atom and 2 F fewer] + Hacac → [the surface with 3 acac on its In atom and 3 F fewer] + HF", "eV": {"r²SCAN+rVV10": 0.65, "HSE06-D3(BJ)": 0.61, "rev-vdW-DF2": 0.59, "RPBE": 1.23, "ωB97M-V": 0.48}, "agreement": "The 4 methods with dispersion agree on the sign, and span 0.17 eV, or 26% of r²SCAN+rVV10's value. RPBE, without dispersion, has the same sign as r²SCAN+rVV10."}, {"quantity": "energy for the atom to leave with its ligands", "definition": "[the surface with 3 acac on its In atom and 3 F fewer] → [the surface without its In atom and 3 F] + In(acac)₃", "eV": {"r²SCAN+rVV10": 2.85, "HSE06-D3(BJ)": 2.54, "rev-vdW-DF2": 2.17, "RPBE": -0.99, "ωB97M-V": 2.89}, "agreement": "The 4 methods with dispersion agree on the sign, and span 0.72 eV, or 25% of r²SCAN+rVV10's value. RPBE, without dispersion, has the opposite sign to r²SCAN+rVV10."}, {"quantity": "energy for the atom to leave as its plain halide", "definition": "[the starting surface] → [the surface without its In atom and 3 F] + InF₃", "eV": {"r²SCAN+rVV10": 4.86, "HSE06-D3(BJ)": 4.41, "rev-vdW-DF2": 3.85, "RPBE": 2.49, "ωB97M-V": 4.68}, "agreement": "The 4 methods with dispersion agree on the sign, and span 1.01 eV, or 21% of r²SCAN+rVV10's value. RPBE, without dispersion, has the same sign as r²SCAN+rVV10."}, {"quantity": "energy of the whole removal from this site", "definition": "[the starting surface] + 3 Hacac → [the surface without its In atom and 3 F] + In(acac)₃ + 3 HF", "eV": {"r²SCAN+rVV10": 3.17, "HSE06-D3(BJ)": 2.8, "rev-vdW-DF2": 2.58, "RPBE": 1.84, "ωB97M-V": 2.87}, "agreement": "The 4 methods with dispersion agree on the sign, and span 0.59 eV, or 19% of r²SCAN+rVV10's value. RPBE, without dispersion, has the same sign as r²SCAN+rVV10."}, {"quantity": "energy of the whole removal from the bulk crystal", "definition": "[one In atom's share of the bulk crystal] + 3 Hacac → In(acac)₃ + 3 HF", "eV": {"r²SCAN+rVV10": 1.98, "HSE06-D3(BJ)": 1.72, "rev-vdW-DF2": 1.67, "RPBE": 1.3, "ωB97M-V": 1.7}, "agreement": "The 4 methods with dispersion agree on the sign, and span 0.31 eV, or 16% of r²SCAN+rVV10's value. RPBE, without dispersion, has the same sign as r²SCAN+rVV10."}, {"quantity": "energy to take up the last ligand from another reagent", "definition": "[the surface with 2 acac on its In atom and 2 F fewer] + Sn(acac)₂ → [the surface with 3 acac on its In atom and 3 F fewer] + SnF(acac)", "eV": {"r²SCAN+rVV10": 0.42, "HSE06-D3(BJ)": 0.38, "rev-vdW-DF2": 0.32, "RPBE": 0.67, "ωB97M-V": 0.33}, "agreement": "The 4 methods with dispersion agree on the sign, and span 0.10 eV, or 24% of r²SCAN+rVV10's value. RPBE, without dispersion, has the same sign as r²SCAN+rVV10."}, {"quantity": "energy of the whole removal from this site by that reagent", "definition": "[the starting surface] + 3 Sn(acac)₂ → [the surface without its In atom and 3 F] + In(acac)₃ + 3 SnF(acac)", "eV": {"r²SCAN+rVV10": 2.48, "HSE06-D3(BJ)": 2.11, "rev-vdW-DF2": 1.79, "RPBE": 0.14, "ωB97M-V": 2.43}, "agreement": "The 4 methods with dispersion agree on the sign, and span 0.69 eV, or 28% of r²SCAN+rVV10's value. RPBE, without dispersion, has the same sign as r²SCAN+rVV10."}], "notes": ["In the search for the surface with 2 acac on its In atom and 2 F fewer, the learned potential met a form 0.61 eV below its own lowest, in which a ligand was no longer bonded to the reacting atom, and which DFT didn't calculate. That form was passed over, so the state may be metastable.", "With 2 acac, 1 of the surface's own F has gone to a new site, and that state's energy includes this, on which the methods can differ much.", "In the search for the surface with 3 acac on its In atom and 3 F fewer, the learned potential met a form 0.85 eV below the given one, in which a ligand was no longer bonded to the reacting atom, and which DFT didn't calculate. That form was passed over, so the state may be metastable.", "With 3 acac, 2 of the surface's own F have gone to new sites, and that state's energy includes this, on which the methods can differ much."], "states": {"about": "All of these are r²SCAN+rVV10's, unless a key names another method. An atom's number is its place in the cell, and a bonded neighbour is any atom within about 1.3 times the sum of the covalent radii. A slab's gap and edges are those of the whole thin slab at its k-points, surface states and underside included, so they aren't the material's own. Where a molecule has no bound empty level, its LUMO is a state of its box. The dipole is the whole cell's, and is positive where its positive end is on top. Numbers differ from state to state. Positions are those of the reacting atom, its ligands and their bonded neighbours, or of the atoms around a vacancy, with the vacuum along +z.", "each": [{"state": "the starting surface", "formula": "In₂₄F₇₂", "bonded_neighbours_Å": {"In22": "F41 2.08, F42 2.08, F74 2.09, F86 2.09, F88 2.10, F91 2.13"}, "bonds_that_tie_it_to_the_surface_Å": {"In22": [2.08, 2.08, 2.09, 2.09, 2.1, 2.13]}, "bader_charges_e": {"In22": 2.23}, "gap_eV": {"r²SCAN+rVV10": 4.75, "HSE06-D3(BJ)": 6.19}, "band_edges_from_the_vacuum_eV": {"r²SCAN+rVV10": {"highest_filled": -9.62, "lowest_empty": -4.87}, "HSE06-D3(BJ)": {"highest_filled": -10.73, "lowest_empty": -4.55}}, "dipole_e_Å": -0.01, "positions_Å": "In22 2.01 -0.08 14.93; F41 0.46 1.10 15.64; F42 1.37 0.62 13.08; F74 3.32 1.38 15.64; F86 3.42 -1.03 13.72; F88 0.45 -1.48 14.90; F91 3.22 -1.28 16.20"}, {"state": "the surface with 2 acac on its In atom and 2 F fewer", "formula": "In₂₄C₁₀H₁₄O₄F₇₀", "other_starts_relaxed_by_dft_lie_higher_by_eV": [0.0, 0.14, 0.27], "bonded_neighbours_Å": {"In22": "F42 2.06, F74 2.09, F87 2.09, F41 2.09, O109 2.09, O101 2.30"}, "bonds_that_tie_it_to_the_surface_Å": {"In22": [2.06, 2.09, 2.09, 2.09]}, "ligands'_bonds_to_metal_atoms_Å": ["acac: O95–In20 2.08, O101–In20 2.26, O101–In22 2.30", "acac: O109–In22 2.09, O115–In24 2.09"], "rise_from_its_starting_place_Å": 0.11, "bader_charges_e": {"In22": 2.19, "O95": -1.21, "O101": -1.23, "O109": -1.24, "O115": -1.23, "sum over the ligands": -1.22}, "gap_eV": {"r²SCAN+rVV10": 2.1, "HSE06-D3(BJ)": 2.92}, "dipole_e_Å": 0.74}, {"state": "the surface with 3 acac on its In atom and 3 F fewer", "formula": "In₂₄C₁₅H₂₁O₆F₆₉", "other_starts_relaxed_by_dft_lie_higher_by_eV": [0.12, 0.21, 0.28, 0.28, 0.34, 0.39, 0.45, 0.63], "bonded_neighbours_Å": {"In22": "F73 2.12, F84 2.14, O114 2.13, O100 2.14, O128 2.24, O94 2.30, O108 2.32"}, "bonds_that_tie_it_to_the_surface_Å": {"In22": [2.12, 2.14]}, "ligands'_bonds_to_metal_atoms_Å": ["acac: O94–In22 2.30, O94–In24 2.25, O100–In22 2.14", "acac: O108–In21 2.22, O108–In22 2.32, O114–In22 2.13", "acac: O122–In20 2.12, O128–In20 2.26, O128–In22 2.24"], "rise_from_its_starting_place_Å": 1.59, "bader_charges_e": {"In22": 2.14, "O94": -1.25, "O100": -1.22, "O108": -1.23, "O114": -1.24, "O122": -1.21, "O128": -1.25, "sum over the ligands": -1.87}, "gap_eV": {"r²SCAN+rVV10": 2.47, "HSE06-D3(BJ)": 3.28}, "band_edges_from_the_vacuum_eV": {"r²SCAN+rVV10": {"highest_filled": -5.51, "lowest_empty": -3.04}, "HSE06-D3(BJ)": {"highest_filled": -5.97, "lowest_empty": -2.7}}, "dipole_e_Å": 1.12, "positions_Å": "In20 4.44 2.31 15.00; In21 -0.05 1.42 14.49; In22 2.30 -0.15 16.52; In24 4.46 -2.52 15.04; F73 2.39 1.45 15.14; F84 3.02 -1.07 14.73; O94 3.50 -2.05 17.02; C95 3.22 -2.89 17.97; C96 4.27 -3.88 18.31; C97 2.01 -2.89 18.65; C98 0.85 -2.19 18.27; C99 -0.41 -2.32 19.07; O100 0.74 -1.43 17.26; H101 4.04 -4.43 19.22; H102 5.25 -3.40 18.39; H103 4.35 -4.60 17.48; H104 1.91 -3.57 19.48; H105 -0.33 -3.06 19.87; H106 -1.24 -2.58 18.42; H107 -0.63 -1.34 19.50; O108 0.45 1.25 16.65; C109 0.01 1.91 17.66; C110 -1.16 2.81 17.48; C111 0.56 1.78 18.95; C112 1.71 1.09 19.33; C113 2.18 1.19 20.75; O114 2.45 0.37 18.59; H115 -1.03 3.42 16.58; H116 -1.28 3.46 18.34; H117 -2.07 2.23 17.35; H118 0.09 2.38 19.71; H119 3.17 1.65 20.76; H120 2.30 0.18 21.16; H121 1.51 1.77 21.38; O122 4.44 3.61 16.67; C123 4.90 3.39 17.82; C124 5.02 4.60 18.69; C125 5.31 2.14 18.31; C126 5.06 0.92 17.72; C127 5.62 -0.32 18.35; O128 4.34 0.76 16.64; H129 5.22 4.35 19.74; H130 5.84 5.21 18.30; H131 4.09 5.17 18.60; H132 5.87 2.13 19.24; H133 6.03 -0.97 17.58; H134 6.39 -0.08 19.07; H135 4.82 -0.87 18.85"}, {"state": "Hacac", "formula": "C₅H₈O₂", "bonded_neighbours_Å": {"H1": "O8 1.03"}, "bader_charges_e": {"H1": 0.65, "O8": -1.2}}, {"state": "HF", "formula": "HF", "bonded_neighbours_Å": {"H1": "F2 0.92"}, "bader_charges_e": {"H1": 0.72, "F2": -0.72}}, {"state": "the surface without its In atom and 3 F", "formula": "In₂₃F₆₉", "other_starts_relaxed_by_dft_lie_higher_by_eV": [0.22, 0.49, 0.71, 0.75], "bonded_neighbours_Å": {"F41": "In21 2.05, In8 2.10", "In21": "F40 1.93, F34 2.05, F41 2.05, F81 2.09, F69 2.09", "F40": "In21 1.93", "F84": "In9 2.07, In23 2.17", "F72": "In20 2.10, In17 2.14", "In23": "F59 2.07, F75 2.09, F68 2.10, F87 2.10, F74 2.15, F84 2.17", "F87": "In23 2.10, In9 2.14", "In9": "F84 2.07, F77 2.09, F82 2.10, F88 2.10, F43 2.10, F87 2.14"}, "gap_eV": {"r²SCAN+rVV10": 3.93, "HSE06-D3(BJ)": 5.39}, "dipole_e_Å": -0.36, "positions_Å": "In9 -5.19 -0.58 14.92; In21 -0.12 1.24 14.42; In23 -7.16 -3.26 14.96; F40 -0.06 1.31 16.34; F41 1.30 0.51 13.12; F72 3.00 3.24 15.85; F84 -6.94 -1.30 14.07; F87 -6.02 -2.05 16.24"}, {"state": "In(acac)₃", "formula": "InC₁₅H₂₁O₆", "bonded_neighbours_Å": {"In1": "O30 2.14, O22 2.14, O16 2.14, O2 2.14, O36 2.14, O8 2.14"}, "bader_charges_e": {"In1": 2.09, "O2": -1.23, "O8": -1.23, "O16": -1.23, "O22": -1.23, "O30": -1.23, "O36": -1.23}, "homo_lumo_gap_eV": {"r²SCAN+rVV10": 3.77, "HSE06-D3(BJ)": 4.59}, "positions_Å": "In1 9.91 11.53 9.84; O2 10.99 12.67 11.30; C3 10.52 13.20 12.36; C4 11.52 13.98 13.16; C5 9.20 13.13 12.81; C6 8.14 12.44 12.19; C7 6.78 12.48 12.83; O8 8.21 11.78 11.11; H9 11.98 14.74 12.53; H10 12.33 13.31 13.47; H11 11.08 14.45 14.04; H12 8.97 13.65 13.73; H13 6.44 11.45 12.99; H14 6.08 12.94 12.14; H15 6.77 13.02 13.77; O16 8.74 10.30 8.54; C17 8.55 9.05 8.64; C18 7.59 8.48 7.63; C19 9.14 8.19 9.57; C20 10.06 8.54 10.57; C21 10.61 7.47 11.46; O22 10.50 9.71 10.80; H23 7.96 8.71 6.62; H24 7.46 7.41 7.73; H25 6.63 8.98 7.73; H26 8.86 7.15 9.51; H27 11.69 7.43 11.34; H28 10.42 7.74 12.50; H29 10.19 6.49 11.25; O30 11.65 11.46 8.59; C31 11.97 12.28 7.68; C32 13.27 11.97 6.98; C33 11.24 13.40 7.28; C34 10.01 13.83 7.80; C35 9.37 15.07 7.24; O36 9.36 13.28 8.74; H37 13.20 10.97 6.54; H38 14.06 11.93 7.73; H39 13.52 12.70 6.21; H40 11.66 14.00 6.48; H41 9.95 15.52 6.44; H42 9.24 15.80 8.04; H43 8.37 14.82 6.87"}, {"state": "InF₃", "formula": "InF₃", "bonded_neighbours_Å": {"In1": "F4 1.92, F3 1.92, F2 1.92"}, "bader_charges_e": {"In1": 2.05, "F4": -0.68}}, {"state": "Sn(acac)₂", "formula": "SnC₁₀H₁₄O₄", "bonded_neighbours_Å": {"Sn1": "O8 2.15, O22 2.15, O2 2.26, O16 2.26"}, "bader_charges_e": {"Sn1": 1.45, "O22": -1.25}}, {"state": "SnF(acac)", "formula": "SnC₅H₇O₂F", "bonded_neighbours_Å": {"Sn1": "F2 1.96, O9 2.13, O3 2.13"}, "bader_charges_e": {"Sn1": 1.44, "F2": -0.76, "O9": -1.25}}]}, "notes_on_the_results": {"doubts": ["In the surface with 2 acac on its In atom and 2 F fewer the ligands come within 2.5 Å of their periodic images, so its energy is that of a crowded layer.", "In the surface with 3 acac on its In atom and 3 F fewer the ligands come within 2.4 Å of their periodic images, so its energy is that of a crowded layer."]}, "run_times": ["r²SCAN+rVV10 relaxation in our DFT code, with the learned potential PET-MAD choosing the steps, 24 runs (92 to 135 atoms): 27 to 219 s each on 16 vCPUs (AMD EPYC, AMD EPYC 9755, Intel Xeon).", "r²SCAN+rVV10 single point in our DFT code, with a search for lower electronic states, 24 runs (92 to 135 atoms): 34 to 218 s each on 16 vCPUs (AMD EPYC, AMD EPYC 9755, Intel Xeon).", "search for low forms with the learned potential PET-MAD and D3(BJ), 9 runs (92 to 135 atoms): 1,654 to 5,628 s each on 16 vCPUs (AMD EPYC, Intel Xeon).", "search for low forms with the learned potential PET-MAD and D3(BJ) (96 atoms): 1,426 s on 32 vCPUs (AMD EPYC).", "rev-vdW-DF2 single point in our DFT code, with a search for lower electronic states, 5 runs (92 to 135 atoms): 29 to 135 s each on 16 vCPUs (AMD EPYC, AMD EPYC 9755).", "RPBE single point in our DFT code, with a search for lower electronic states, 5 runs (92 to 135 atoms): 19 to 75 s each on 16 vCPUs (AMD EPYC, AMD EPYC 9755, Intel Xeon).", "HSE06-D3(BJ) single point in our DFT code, with a search for lower electronic states, 3 runs (92 to 122 atoms): 13 to 15 s each on one H200.", "ωB97M-V single point in our DFT code, with a search for lower electronic states, 3 runs (92 to 122 atoms): 20 to 52 s each on one H200.", "HSE06-D3(BJ) single point in our DFT code, with a search for lower electronic states, 2 runs (92 to 135 atoms): 12 to 16 s each on one H100.", "ωB97M-V single point in our DFT code, with a search for lower electronic states, 2 runs (92 to 135 atoms): 25 to 35 s each on one H100.", "search for a molecule's low forms with the learned potential OrbMol-v2, 6 runs (2 to 43 atoms): 16 to 932 s each on 8 vCPUs (AMD EPYC).", "r²SCAN+rVV10 relaxation of a molecule in our DFT code, with the learned potential OrbMol-v2 choosing the steps, 6 runs (2 to 43 atoms): 12 to 823 s each on 16 vCPUs (AMD EPYC).", "r²SCAN+rVV10 single point of a molecule in our DFT code, with a search for lower electronic states, 4 runs (2 to 16 atoms): 32 to 53 s each on 8 vCPUs (AMD EPYC).", "rev-vdW-DF2 single point of a molecule in our DFT code, with a search for lower electronic states, 4 runs (2 to 16 atoms): 18 to 34 s each on 8 vCPUs (AMD EPYC).", "RPBE single point of a molecule in our DFT code, with a search for lower electronic states, 4 runs (2 to 16 atoms): 9 to 20 s each on 8 vCPUs (AMD EPYC).", "HSE06-D3(BJ) single point of a molecule in our DFT code, with a search for lower electronic states, 4 runs (15 to 43 atoms): 13 to 19 s each on one H200.", "ωB97M-V single point of a molecule in our DFT code, with a search for lower electronic states, 4 runs (15 to 43 atoms): 21 to 40 s each on one H200.", "HSE06-D3(BJ) single point of a molecule in our DFT code, with a search for lower electronic states, 2 runs (2 to 4 atoms): 19 to 23 s each on 8 vCPUs (AMD EPYC).", "ωB97M-V single point of a molecule in our DFT code, with a search for lower electronic states, 2 runs (2 to 4 atoms): 58 to 66 s each on 8 vCPUs (AMD EPYC).", "r²SCAN+rVV10 single point of a molecule in our DFT code, with a search for lower electronic states, 2 runs (29 to 43 atoms): 47 to 99 s each on 16 vCPUs (AMD EPYC).", "rev-vdW-DF2 single point of a molecule in our DFT code, with a search for lower electronic states, 2 runs (29 to 43 atoms): 32 to 66 s each on 16 vCPUs (AMD EPYC).", "RPBE single point of a molecule in our DFT code, with a search for lower electronic states, 2 runs (29 to 43 atoms): 17 to 39 s each on 16 vCPUs (AMD EPYC).", "r²SCAN+rVV10 single point of the bulk crystal in our DFT code, with a search for lower electronic states (8 atoms): 4 s on 16 vCPUs (AMD EPYC).", "rev-vdW-DF2 single point of the bulk crystal in our DFT code, with a search for lower electronic states (8 atoms): 5 s on 16 vCPUs (AMD EPYC).", "RPBE single point of the bulk crystal in our DFT code, with a search for lower electronic states (8 atoms): 4 s on 16 vCPUs (AMD EPYC).", "HSE06-D3(BJ) single point of the bulk crystal in our DFT code, with a search for lower electronic states (8 atoms): 83 s on 16 vCPUs (AMD EPYC).", "ωB97M-V single point of the bulk crystal in our DFT code, with a search for lower electronic states (8 atoms): 22 s on one H200."]}